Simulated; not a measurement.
{"formula": "BaPuCl4", "space_group": "C2/c", "property": "effective masses", "method": {"name": "r²SCAN+rVV10 without spin–orbit coupling or phonons, as the bare bands' conductivity masses, averaged over each edge's carriers at 300 K", "program": "The DFT code and BoltzTraP2 26.3.1"}, "notes": ["A carrier's mass is the harmonic mean over directions.", "The distance to the next band is the least at one k-point, among the states within 0.1 eV of the edge.", "A density-of-states mass is that of one band with both spins which would hold as many carriers.", "The moments are held in their order, which a real crystal may have lost at 300 K. Another order, even of nearly the same energy, can halve or double a heavy mass.", "Values are capped at 50 mₑ. A heavier mass is only rough, and the interpolation's noise can make it far too light.", "In reality an actinide's 5f bands are much changed by spin–orbit coupling and by correlation, which are left out, so the figures for any edge that is made of them are only a rough guide.", "Coordinates of k are in the reciprocal axes of the conventional cell.", "The remaining notes are on the crystal's structure and ground state.", "A partly filled 5f shell has several states in r²SCAN, and a calculation can end in one that is up to 0.1 eV per atom above the lowest, with another gap and another ranking of the magnetic orders. In our tests, r²SCAN put plutonium's dihalides, Pu₂Cl₅ and Pu₂Br₅ 50 to 150 meV per atom below mixtures of the metal and the trihalide. That is doubtful, since a study of the phase diagram of Pu and PuCl₃ found no lower chloride (Los Alamos report LADC-5728).", "r²SCAN puts the filled 5f levels of plutonium too high and the empty ones too low, so the real gap may be much wider than r²SCAN's, as it was by 1.5 to 2 eV in our tests of three dioxides.", "The ground state's two gaps alone don't show whether spin–orbit coupling has inverted the bands.", "With spin–orbit coupling a gap in r²SCAN+rVV10 is usually too narrow, unless the bands are inverted, so it needn't be nearer the real one than the gap without.", "r²SCAN+rVV10 can choose the wrong magnetic order, or give one to a crystal that really has none."], "caution": "Some of these results are doubtful; see the notes after them.", "values": {"electron_mass_mₑ": 2.4, "electron_masses_by_direction_mₑ": {"along c": 0.81, "normal to the bc plane": "over 50", "along b": "over 50"}, "electron_density_of_states_mass_mₑ": 5.5, "effective_density_of_conduction_states_at_300_K_per_cm3": 3.3e+20, "conduction_bottom_at": "zone-boundary point k = (0, 1, 0)", "distance_to_the_next_conduction_band_of_its_spin_eV": 0.04, "distance_to_the_conduction_bottom_of_the_other_spin_eV": 0.54, "hole_mass_mₑ": 43, "hole_masses_by_direction_mₑ": {"along c": 16, "normal to the bc plane": "over 50", "along b": "over 50"}, "hole_density_of_states_mass_mₑ": 21, "effective_density_of_valence_states_at_300_K_per_cm3": 2.3e+21, "valence_top_at": "zone-boundary point k = (0, 1, 0)", "distance_to_the_next_valence_band_of_its_spin_eV": 0.0, "distance_to_the_valence_top_of_the_other_spin_eV": "over 3"}, "structure": {"cell": {"a": 9.168, "b": 13.304, "c": 6.617, "beta": 121.75}, "sites": [["Ba", "4e", 0, 0.1374, 0.25], ["Pu", "4e", 0, 0.5021, 0.25], ["Cl", "8f", 0.1109, 0.3275, 0.5766], ["Cl", "8f", 0.2045, 0.0602, 0.7784]], "relaxed_in": "r²SCAN+rVV10", "starting_structure": "a calculated one from the Alexandria database"}, "ground_state": {"method": "r²SCAN+rVV10", "program": "dft", "energy_above_hull_meV_per_atom": 6, "magnetic_order": "ferromagnetic", "kind_of_order_is_decided_in_this_method": false}, "notes_on_the_results": {"notes": ["Electrons, whose edge lies at the zone-boundary point k = (0, 1, 0): 0.81 mₑ along c, 160 normal to the bc plane and 280 along b, with a harmonic mean of 2.42. Their density-of-states mass, that of one band with both spins which would hold as many carriers as all their valleys do, is 5.53 mₑ. At the edge's own wavevector, the next band of its spin lies 0.18 eV higher. Among the states within 0.1 eV of the edge, that vertical distance falls to about 0.04 eV. The other spin's edge lies about 0.54 eV higher.", "Holes, whose edge lies at the zone-boundary point k = (0, 1, 0): 15.5 mₑ along c, 280 normal to the bc plane and 1100 along b, with a harmonic mean of 43.4. Their density-of-states mass, that of one band with both spins which would hold as many carriers as all their valleys do, is 20.5 mₑ. At the edge's own wavevector, the next band of its spin lies 0.02 eV lower. Among the states within 0.1 eV of the edge, that vertical distance falls to zero. The other spin's edge lies about 4.25 eV lower.", "The gap of these bands, 0.64 eV, is well under HSE06's, 1.49, so their edges may be other states than the real ones, or have other shapes.", "The remaining notes are on the crystal's structure and ground state.", "The ground state's moments on plutonium are the spins alone, without the orbital moments that spin–orbit coupling brings. The real moments on plutonium, and their order, may be quite different, or they may vanish.", "The magnetic order is undecided, since the lowest states are too close to rank with confidence."], "on_the_method": {"known_error": "We have no test on magnets or on bands as narrow as its holes', whose masses depend strongly on the functional, and whose real carriers often hop as small polarons."}}, "run_times": {"this_property": ["r²SCAN+rVV10 single point with band energies, 6 runs (12 atoms, 192 k-points, spin-polarised): from 4.9 min (bands at 1 k-point) to 9.3 min (bands at 281 k-points) on 16 vCPUs (Intel Xeon), summing to 40 min.", "BoltzTraP2, band interpolation and Boltzmann transport (12 atoms, 8 bands, 572 irreducible k-points): 6 s on 4 vCPUs (Intel Xeon).", "Together these used 11 vCPU-hours."]}}